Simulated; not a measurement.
{"series": "Si on the Al site of amorphous Al₂O₃ in a stack of amorphous Al₂O₃ on amorphous InGaZn₄O₇, by its depth at interface 1, amorphous InGaZn₄O₇ under amorphous Al₂O₃", "what_changes": "its depth, and with it the local bonds and strain, and the potential of any built-in field, which in a glass is an accident of this small cell", "about": "These values are gathered from the members' own records, and the series may have further members that aren't given here. A pair of members is compared in the methods that have both. The methods disagree on it if two put it in opposite orders, each by more than any stated margin, and it's otherwise too close to tell if one is within that margin. Signs are counted likewise. A percentage is null where the mean size is within the margin. Agreement between methods doesn't show that they're right.", "quantities": [{"quantity": "the formation energy of charge +1, in eV, with atoms exchanged with their elements and the Fermi level at the valence edge of amorphous InGaZn₄O₇", "methods_and_checks": ["Plane-wave PAW DFT, with waves that fade out about a cutoff of 510 eV and end at 561, the one k-point (¼, ¼, ¼) and 0.01 eV of Gaussian smearing. The meta-GGA r²SCAN and the screened hybrid HSE06 each relaxed all the atoms, at a fixed lattice. Each cell is a periodic stack of 200 to 350 atoms or so, and a charge's images are corrected for in a model of layered dielectrics. Each charge has the lowest form that a search found near that site with the charge kept at the defect. Where a level lies outside the stack's gap, one of its charges is only metastable, and may lie several eV over a form that gives its carrier to the bands. A layer's band edges are calculated apart, in the same functional on a k-mesh, and lined up by the potential at its inner atoms. They are the bulk material's, and lack a thin layer's confinement, though a monolayer's are those of the lone sheet. A crystal's have r²SCAN's shift from spin–orbit coupling, which nothing else has, and a glass's lie in the tails of its bands. Against 10 measured levels of dangling bonds at Si and SiC under SiO₂, HSE06 was 0.58 eV off on average (28% of the gap). That failed our check, as it did no better between like cases than predicting no change. On Si its +1/0 levels were on average 0.31 eV too low (28%), and its 0/−1 levels 0.13 eV too high (12%). On SiC those of a C adatom over a second-layer C, which may not be the measured centre, were 2.01 eV too high (62%). Against 46 measured levels of main-group defects in bulk crystals, placed in the middle of such stacks' channels, HSE06 gave a value for 43, and was 0.13 eV off on average (7% of the gap). That missed our marks, but beat predicting no change between like cases. Against 24 measured levels of transition metals placed likewise, HSE06 was 0.18 eV off on average (13% of the gap). That passed our check. Against 9 measured levels in insulators, which are less surely assigned, HSE06 gave a value for 7, and was 0.54 eV off on average (8% of the insulator's calculated gap), mostly too low. That missed our marks, but beat predicting no change between like cases. Against 36 measured valence offsets at insulators, HSE06 was 0.73 eV off on average (36% of their size), mostly too low. That missed our marks, but beat predicting no change between like cases. HSE06's isotropic hyperfine couplings were a median of 22% from 9 measured ones. That missed our marks, but beat predicting no change between like cases."], "members": [{"member": "0.5 Å into the amorphous Al₂O₃ from interface 1, amorphous InGaZn₄O₇ under amorphous Al₂O₃ (at Al146, which was bonded to five O)", "HSE06": -1.43, "HISS": -1.98, "r²SCAN": -0.37}, {"member": "0.8 Å into the amorphous Al₂O₃ from interface 1, amorphous InGaZn₄O₇ under amorphous Al₂O₃ (at Al163, which was bonded to four O)", "HSE06": -1.89, "HISS": -2.4, "r²SCAN": -0.88}, {"member": "2.0 Å into the amorphous Al₂O₃ from interface 1, amorphous InGaZn₄O₇ under amorphous Al₂O₃ (at Al192, which was bonded to four O)", "note": "A cell of twice the area moves HSE06's energy of charge +1 by +0.17 eV, so the values aren't converged to better than that.", "HSE06": -1.73, "HISS": -2.32, "r²SCAN": -0.72}, {"member": "5.2 Å into the amorphous Al₂O₃ from interface 1, amorphous InGaZn₄O₇ under amorphous Al₂O₃ (at Al160, which was bonded to four O)", "HSE06": -1.44, "HISS": -1.89, "r²SCAN": -0.45}], "agreement": {"margin": 0.05, "all methods": {"on_each_member's_sign": {"agree": 4, "disagree": 0}, "on_each_pair's_order": {"agree": 5, "disagree": 1}}, "HISS against HSE06": {"on_each_member's_sign": {"agree": 4, "disagree": 0}, "on_each_pair's_order": {"agree": 5, "disagree": 0, "too_close_to_tell": 1}, "mean_difference": -0.525, "mean_absolute_difference_as_percent_of_the_mean_size": 32.4, "mean_absolute_difference_in_changes_between_members_as_percent_of_their_mean_size": 27.5}, "r²SCAN against HSE06": {"on_each_member's_sign": {"agree": 4, "disagree": 0}, "on_each_pair's_order": {"agree": 5, "disagree": 0, "too_close_to_tell": 1}, "mean_difference": 1.02, "mean_absolute_difference_as_percent_of_the_mean_size": 62.7, "mean_absolute_difference_in_changes_between_members_as_percent_of_their_mean_size": 12.6}}}]}